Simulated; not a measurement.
{"formula": "Li2HPO3·H2O", "space_group": "P2_1/c", "property": "point defect", "of": {"defect": "Cl on O's site", "site": ["O", "4e", 0.2623, 0.1378, 0.2473]}, "method": {"name": "HSE06 supercell at one k-point, with the atoms held where r²SCAN+rVV10 left them after a search in PBEsol, and corrected for its size", "program": "VASP 6.6.1, with our DFT code for the band gap and the permittivities, and pydefect 0.10.1 for the correction"}, "notes": ["Charges from +1 to −1 were calculated, in a supercell of 160 atoms whose images lie 10.0 Å apart. There, at one mean-value k-point, away from Γ, VASP relaxed twelve defect structures with PBEsol, and then, with r²SCAN+rVV10, the best at each charge that the defect held. A relaxation stops, often at its first step in the second functional, once it is predicted to gain under 4 meV more in the first or 8 meV in the second, and that gain is counted. One that runs out of steps may have up to 50 meV left. The size correction (after Kumagai and Oba) uses a static permittivity of 4.0 to 5.9 by axis. Of three sites it is on the one that is lowest at a charge of +1, by 1.31 and 1.37 eV in PBEsol. Its other charges were started only there, and on another site its levels may differ. Of the eight sites that O has, only three were calculated.", "Only the nearest neighbours are listed, so longer bonds may be left out.", "The remaining notes are on the crystal's structure and ground state.", "The gap in r²SCAN+rVV10 is typically 20 to 30% too narrow, by our tests."], "caution": "Some of these results are doubtful; see the notes after them.", "structure": {"cell": {"a": 4.985, "b": 8.975, "c": 16.646, "beta": 93.41}, "sites": [["Li", "4e", 0.1771, 0.1478, 0.0468], ["Li", "4e", 0.1887, 0.6796, 0.6114], ["Li", "4e", 0.3047, 0.6686, 0.9461], ["Li", "4e", 0.3069, 0.1569, 0.4399], ["H", "4e", 0.0755, 0.7358, 0.2511], ["H", "4e", 0.2271, 0.0111, 0.8078], ["H", "4e", 0.2271, 0.0632, 0.288], ["H", "4e", 0.3062, 0.0225, 0.6818], ["H", "4e", 0.2884, 0.0802, 0.1984], ["H", "4e", 0.3886, 0.7341, 0.2426], ["P", "4e", 0.2002, 0.0113, 0.602], ["P", "4e", 0.3023, 0.0019, 0.8905], ["O", "4e", 0.1054, 0.5066, 0.8952], ["O", "4e", 0.18, 0.6394, 0.4222], ["O", "4e", 0.185, 0.1425, 0.9276], ["O", "4e", 0.2238, 0.7112, 0.7281], ["O", "4e", 0.2623, 0.1378, 0.2473], ["O", "4e", 0.3021, 0.1481, 0.5581], ["O", "4e", 0.3106, 0.6331, 0.0671], ["O", "4e", 0.3907, 0.0002, 0.1028]], "relaxed_in": "r²SCAN+rVV10", "starting_structure": "a calculated one from the Materials Project"}, "values": {"host_band_gap_eV": 7.91, "stable_charges": [1, -1], "transition_levels": [{"charges": "+1/-1", "above_valence_band_eV": 3.97, "below_conduction_band_eV": 3.94}]}, "ground_state": {"method": "r²SCAN+rVV10", "program": "our DFT code", "energy_above_hull_meV_per_atom": 18, "magnetic_order": "none"}, "notes_on_the_results": {"notes": ["VASP then ran HSE06 on four of the defect's structures and on the perfect cell, with the atoms held. Those are the states that were stable in r²SCAN or might become so, and the hybrid hasn't tested any other charge. The valence-band top is the perfect cell's highest level, moved by r²SCAN's step from its k-point to the true top, and the gap of 7.9 eV is HSE06's by our DFT code.", "As the Fermi level rises through the gap, the defect's charge goes from +1 to −1. (+1/−1) lies 3.97 eV above the valence-band top and 3.94 eV below the conduction-band bottom. It takes more than one electron at once (negative U), and there the charge 0 lies 2.24 eV higher.", "Counting from the valence-band top, the study from r²SCAN+rVV10's energies, in the same gap, has (+1/−1) at 3.74 eV.", "At a charge of +1, it has 3 H at 1.87 to 2.20 Å, where O had 3 H at 0.97 to 1.94 Å, and 2 H atoms have moved 0.7 to 0.9 Å away from the defect's site. At a charge of −1, it has 2 H at 2.07 to 2.10 Å and 1 Li at 2.39 Å, where O had 4 H at 0.97 to 1.94 Å (of which 2 H are now 3.09 to 3.77 Å away), and lies 0.5 Å off the site, and 2 H atoms have moved 2.7 to 2.8 Å away from the defect's site.", "HSE06 often makes so wide a gap too narrow, by a few tenths of an eV or, in the widest, by over 2 eV, so levels may lie further from one edge or both than is given, and one just inside the true gap may be missed."], "on_the_method": {"known_error": "Twenty donors' levels were 0.13 eV from measured ones on average, but the eight deeper than 0.1 eV were 0.3 off and the worst 1.2."}}, "run_times": {"this_property": ["Our DFT code, r²SCAN single point, 2 runs (80 atoms): 9 s (16 k-points) and 26 s (60 k-points) on 16 vCPUs (AMD EPYC).", "Our DFT code, r²SCAN single point with band energies, 3 runs (80 atoms): from 11 s (16 k-points, bands at 5 k-points) to 33 s (16 k-points, bands at 44 k-points) on 16 vCPUs (AMD EPYC), summing to 57 s.", "Our DFT code, HSE06 single point with band energies (80 atoms, 8 k-points, bands at 2 k-points): 3.5 min on 32 vCPUs (AMD EPYC).", "Our DFT code, r²SCAN DFPT Γ-point phonons, permittivity and Born charges with their ground state (80 atoms, 16 k-points, further k-points of its own for the field's response): 4.7 min on 16 vCPUs (AMD EPYC).", "pydefect, finite-size charge corrections, 21 runs: 2 to 11 s each on 4 vCPUs, summing to 82 s.", "Its runs, timed or not, include those on the perfect crystal, and the semilocal search for the defect's structures."]}}